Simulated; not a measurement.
{"formula": "CaMgNi3B", "space_group": "P6/mmm", "property": "Bader charges", "method": {"name": "r²SCAN, with Bader's analysis of the density", "program": "our DFT code", "known_error": "In our tests on over 100 crystals, our DFT code's and VASP's mean charges of an element differed by 0.01 e in the median, and by about 0.3 e at most, in perchlorates, where our DFT code's match a calculation with all the electrons."}, "notes": ["Sites are numbered by element in the order of the structure's list, and are given only where an element's atoms differ by 0.05 e or more.", "A Bader charge is not an oxidation state: in a salt it's usually smaller, and in an alloy it also counts how the atoms share the space.", "Our own script averages the atoms' charges, and gives any maximum of the density on a bond between two like atoms of a non-metal or metalloid to those atoms.", "Electrons between the atoms, as in an electride, count as an atom's unless the density has a maximum there."], "structure": {"cell": {"a": 5.251, "c": 6.927}, "sites": [["Ca", "1a", 0, 0, 0], ["Ca", "1b", 0, 0, 0.5], ["Mg", "2c", "1/3", "2/3", 0], ["Ni", "6i", 0.5, 0, 0.3123], ["B", "2d", "1/3", "2/3", 0.5]], "relaxed_in": "r²SCAN", "starting_structure": "a calculated one, made by putting other elements into a structure from the Materials Project or the Crystallography Open Database and relaxing it with the learned potential PET-OMat"}, "values": {"mean_charges_e": {"Ca": 1.32, "Mg": 1.44, "Ni": -0.81, "B": -0.33}, "charges_of_unlike_sites_e": {"Ca1": 1.27, "Ca2": 1.37}, "mean_basin_volumes_Å3": {"Ca": 13.4, "Mg": 6.5, "Ni": 18.2, "B": 8.1}}, "ground_state": {"method": "r²SCAN", "program": "our DFT code", "energy_above_hull_meV_per_atom": 0, "magnetic_order": "none"}, "run_times": {"this_property": ["Our DFT code, r²SCAN single point with Bader charges (12 atoms, 700 k-points): 40 s on 4 vCPUs (AMD EPYC)."]}}